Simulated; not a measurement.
{"formula": "AlAsO4", "space_group": "P3_121", "property": "point defect", "of": {"defect": "F on O's site", "site": ["O", "6c", 0.1087, 0.7019, 0.2809]}, "method": {"name": "r²SCAN supercell at one k-point, searched from several starting structures in PBEsol, corrected for its size, and set against HSE06's band edges", "program": "VASP 6.6.1, with our DFT code for the band edges and the permittivity, and pydefect 0.10.1 for the correction", "known_error": "Twenty donors' levels were 0.15 eV from measured ones on average, but the seven deeper than 0.1 eV were 0.4 off and the worst 1.4; formation energies were 0.5 eV off for Schottky and Frenkel pairs, nearly all in halides, and a like calculation of neutral oxygen vacancies was 0.8 eV off."}, "notes": ["The remaining notes are on the crystal's structure and ground state.", "The gap in r²SCAN is typically 20 to 30% too narrow, by our tests."], "caution": "Some of these results are doubtful; see the notes after them.", "structure": {"cell": {"a": 5.035, "c": 11.265}, "sites": [["Al", "3a", 0.4576, 0, "1/3"], ["As", "3b", 0.4557, 0, "5/6"], ["O", "6c", 0.1087, 0.7019, 0.2809], ["O", "6c", 0.1178, 0.7138, 0.7866]], "relaxed_in": "r²SCAN", "starting_structure": "a measured one from the Crystallography Open Database"}, "values": {"host_band_gap_eV": 6.28, "stable_charges": [1, 0, -1], "transition_levels": [{"charges": "+1/0", "above_valence_band_eV": 3.44, "below_conduction_band_eV": 2.84}, {"charges": "0/-1", "above_valence_band_eV": 3.78, "below_conduction_band_eV": 2.5}], "formation_energy_with_fermi_level_at_valence_band_top_eV": {"+1": -1.43, "0": 2.01, "-1": 5.79}, "formation_energy_with_fermi_level_in_mid_gap_eV": 1.71, "growth_for_these_energies": {"favours_the_defect": "most", "chemical_potentials_from_elements_at_0_K_eV": {"F": -3.17, "O": -1.57}, "in_equilibrium_with": ["solid AlF₃ from the Materials Project", "solid As₂O₃ from the Materials Project", "solid AlAsO₃ from Alexandria"]}, "unpaired_electrons": {"+1": 0, "0": 1, "-1": 0}, "capture_of_a_carrier": {"charge_before": 0, "captures": "hole", "zero_phonon_line_eV": 3.44, "relaxation_energy_eV": 2.15, "mean_phonon_energy_meV": 47, "huang_rhys_factor": 45.6, "classical_barrier_to_nonradiative_capture_eV": 0.19, "emission_peak_if_radiative_eV": 1.29, "emission_width_at_300_K_eV": 0.88}}, "ground_state": {"method": "r²SCAN", "program": "our DFT code", "energy_above_hull_meV_per_atom": 0, "magnetic_order": "none"}, "notes_on_the_results": {"notes": ["Charges from +1 to −1 were calculated, in a supercell of 72 atoms whose images lie 10.1 Å apart. There, at one k-point, VASP relaxed eleven defect structures with PBEsol, and then, with r²SCAN, the best at each charge that the defect held. A relaxation stops, often at its first step in the second functional, once it is predicted to gain under 4 meV more in the first or 8 meV in the second, and that gain is counted. One that runs out of steps may have up to 50 meV left. The size correction (after Kumagai and Oba) uses a static permittivity of 4.9 to 5.0 by axis. Of two sites it is on the one that is lowest at a charge of +1, by 0.05 eV in PBEsol. Its other charges were started only there, and on another site its levels may differ.", "Aligned by the mean electrostatic potential, HSE06's valence-band top lies 0.87 eV below r²SCAN's, and its conduction-band bottom 0.40 eV above r²SCAN's, whose gap is 5.01 eV with the supercell's settings. Unless it is said below, a deep level stays put while those edges move, so its depth changes by that edge's shift.", "At a charge of +1, it has 1 Al at 1.84 Å and 1 As at 1.87 Å, where O had 1 As at 1.68 Å and 1 Al at 1.75 Å. At a charge of 0, with one unpaired electron and 72% of the atoms' spin on one As and two O, it has 1 Al at 1.70 Å, where O had 1 As at 1.68 Å and 1 Al at 1.75 Å, and lies 0.6 Å off the site. At a charge of −1, it has 1 Al at 1.69 Å, where O had 1 As at 1.68 Å and 1 Al at 1.75 Å, and lies 1.2 Å off the site.", "At a charge of 0 the defect can capture a hole from the valence-band top, which frees 3.44 eV. The atoms then move, by 5.6 amu^½ Å in mass-weighted distance, and give 2.15 eV to phonons, so the emission peaks at 1.29 eV. Of that relaxation, 0.29 eV is the correction for the cell's size, mostly for the ions' polarisation beyond it. The motion and its forces are only those within the cell. By the forces that set off that motion, the phonons' mean energy is 47 meV, and so the Huang–Rhys factor is 46. That makes the band 0.75 eV wide at half its height in the cold, and 0.88 eV at 300 K. The two states' parabolas cross 0.19 eV up, which is the classical barrier to capture without light. Any error in HSE06's gap passes into these energies. Stiff modes rule the phonons' mean energy, so the Huang–Rhys factor is a lower bound. The hole is taken from its band's edge, though by this method it first traps itself in this crystal, by 0.84 eV, which would lower the zero-phonon line by as much. In our tests in GaN, this method's emission peaks were 0.15 to 0.9 eV too low.", "F₂ and O₂ are taken as no richer than at 1000 K and 1 bar, and all else is at 0 K. With the Fermi level less than 1.43 eV above the valence-band top, or less than 0.49 eV below the conduction-band bottom, its energy is below zero, so it would form until it had pushed the Fermi level back.", "Only the nearest neighbours are listed, so longer bonds may be left out. HSE06 often makes so wide a gap too narrow, by a few tenths of an eV or, in the widest, by over 2 eV, so levels may lie further from one edge or both than is given, and one just inside the true gap may be missed. The edges' error also passes into the formation energies of charged states, and of those with a shallow or localised carrier."]}, "run_times": {"this_property": ["Our DFT code, r²SCAN single point (18 atoms, 50 k-points): 6 s on 4 vCPUs (Intel Xeon).", "Our DFT code, HSE06 single point with band energies (18 atoms, 36 k-points, bands at 1 k-point): 31 s on 16 vCPUs (Intel Xeon).", "Our DFT code, r²SCAN single point with band energies (18 atoms, 72 k-points, bands at 4 k-points): 9 s on 4 vCPUs (Intel Xeon).", "Our DFT code, r²SCAN DFPT Γ-point phonons, permittivity and Born charges with their ground state (18 atoms, 50 k-points, 72-point k-mesh for the field's response in a reduced basis): 7.9 min on 16 vCPUs (Intel Xeon).", "pydefect, finite-size charge corrections, 12 runs: 2 to 4 s each on 4 vCPUs, summing to 28 s.", "Its runs, timed or not, include those on the perfect crystal, and any on an element, but not those behind its hull of competing phases."]}}